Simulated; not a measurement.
{"formula": "Al4SbAs3", "space_group": "P-43m", "property": "band gap's change with temperature", "method": {"name": "the non-adiabatic theory of Allen, Heine and Cardona, with r²SCAN's electrons and harmonic phonons from displaced atoms in a supercell, and a learned potential's thermal expansion", "program": "VASP 6.6.1, with our DFT code for the Born charges, the electronic permittivity and the expansion's effect on the gap; UPET 0.3.1 for the learned potentials; phonopy 4.13.0 to test the phonons; and our own scripts for the force constants, the longest polar waves, Fröhlich's estimate and the expansion", "known_error": "In our tests on tetrahedral group IV, III–V and II–VI semiconductors, 12 slopes near 300 K were typically 12% off measurement, mostly too gentle, and 15 zero-point shifts 40% off (most against the values in Miglio et al., arXiv:2011.12765), mostly too large in size, but other crystals may err far more: in LiH the method missed nearly all of the gap's measured fall from 0 to 300 K."}, "notes": ["Each shift, and each change of the cell, is from the static crystal, whose atoms are at rest. A band edge's shift is positive upward in energy. The edges' wave vectors are the ground state's, and a real or warm crystal may order its valleys otherwise. Excitons, spin–orbit coupling and the phonons' anharmonicity are left out.", "The thermal expansion is by the quasi-harmonic approximation to first order, in the learned potential PET-OMAD, on a structure that the potential relaxed and DFT didn't. Its strains are put on the cell that is given, and DFT gives their effect on the gap.", "Such potentials' expansions are typically 10 to 20% off measurement, and sometimes far more.", "The phonons were calculated in one supercell, of 64 atoms and with one wave vector for its electrons, and interpolated to a mesh of 20×20×20, with a correction for longer polar waves.", "The interpolation has the atoms' dipoles but not their quadrupoles, which overstates the piezoelectric coupling to sound, and can steepen the gap's fall by a few hundredths of a meV/K.", "With Sb, spin–orbit coupling can change an edge and its shift.", "The vibrations are calculated without rVV10, in the cell that was relaxed with it.", "Fröhlich's binding, αħω, is what the field of the polar phonons alone would give a carrier at its band edge, and is only for comparison. Its mass is the square of the mean of √m over directions and over the edge's bands, a polar phonon's energy from the edge.", "The gap at 300 K is the ground state's gap without spin–orbit coupling plus the shift, so it has that gap's error.", "The remaining notes are on the crystal's structure and ground state.", "Without spin–orbit coupling, a narrow gap in r²SCAN+rVV10 of a compound of Sb, Te, Hg or Tl can be too wide as well as too narrow.", "With spin–orbit coupling a gap in r²SCAN+rVV10 is usually too narrow, so it needn't be nearer the real one than the gap without."], "values": {"slope_at_300_K_meV_per_K": -0.34, "zero_point_shift_meV": -64, "shift_at_300_K_meV": -134, "change_from_0_to_300_K_meV": -70, "band_gap_at_300_K_in_r²SCAN+rVV10_eV": 0.92, "by_vibrations_at_a_fixed_lattice": {"slope_at_300_K_meV_per_K": -0.35, "zero_point_shift_meV": -67, "shift_at_300_K_meV": -138}, "by_thermal_expansion": {"slope_at_300_K_meV_per_K": 0.01, "zero_point_shift_meV": 3, "shift_at_300_K_meV": 4}, "valence_edge_at_a_fixed_lattice": {"at": "Γ", "slope_at_300_K_meV_per_K": 0.2, "zero_point_shift_meV": 37, "shift_at_300_K_meV": 78}, "conduction_edge_at_a_fixed_lattice": {"at": "Γ", "slope_at_300_K_meV_per_K": -0.15, "zero_point_shift_meV": -30, "shift_at_300_K_meV": -59}, "frohlich_coupling": {"hole": 0.24, "electron": 0.15}, "frohlich_binding_meV": {"hole": 11, "electron": 7}, "frohlich_mass_m_e": {"hole": 0.53, "electron": 0.21}, "mean_electronic_permittivity": 8.8, "mean_static_permittivity": 10.6, "mean_polar_phonon_meV": 47, "mean_phonon_meV": 29, "rms_displacement_along_one_axis_pm": {"Al": {"0 K": 5.2, "300 K": 9.3}, "As": {"0 K": 4.1, "300 K": 8.7}, "Sb": {"0 K": 3.8, "300 K": 8.8}}, "volume_change_in_a_learned_potential_percent": {"0 K": 0.43, "300 K": 0.49}}, "structure": {"cell": {"a": 5.79}, "sites": [["Al", "4e", 0.2591, 0.2591, 0.2591], ["Sb", "1a", 0, 0, 0], ["As", "3c", 0, 0.5, 0.5]], "relaxed_in": "r²SCAN+rVV10", "starting_structure": "an ordered model of a disordered alloy, made by putting other elements into a structure from the Materials Project or the Crystallography Open Database and relaxing it with the learned potential PET-OMat"}, "ground_state": {"method": "r²SCAN+rVV10", "program": "our DFT code", "energy_above_hull_meV_per_atom": 30, "band_gap_eV": 1.06, "band_gap_with_spin_orbit_eV": 0.92, "magnetic_order": "none"}, "notes_on_the_results": {"notes": ["A second learned potential, PET-MAD, gives its own expansion, likewise of a structure that it relaxed, which moves the gap by +3 meV at 0 K and +4 meV at 300 K, with a slope of +0.008 meV/K.", "Halving that mesh moves the shifts at 0 and 300 K by 2 and 0 meV, and the slope by 0.02 meV/K.", "In VASP's runs for the vibrations, the gap between the wave vectors of the ground state's edges is 1.07 eV before any shift."]}, "run_times": {"this_property": ["Our DFT code, r²SCAN single point (8 atoms, 108 k-points): 5 s on 4 vCPUs (AMD EPYC).", "Our DFT code, r²SCAN DFPT permittivity and Born charges with their ground state (8 atoms, 108 k-points, 500-point k-mesh for the density and further k-points of its own for the field's response): 38 s on 4 vCPUs (AMD EPYC).", "The learned potential PET-OMAD, relaxation, and quasi-harmonic phonons in supercells (8-atom unit cell): 49 s on 4 vCPUs (Intel Xeon).", "Our DFT code, r²SCAN+rVV10 single point, 7 runs (8 atoms, 256 k-points): 6 to 9 s each on 4 vCPUs (AMD EPYC), summing to 52 s.", "Our DFT code, r²SCAN+rVV10 single point with band energies, 7 runs (8 atoms, 54 k-points, bands at 26 k-points): 7 to 14 s each on 4 vCPUs, summing to 67 s.", "The learned potential PET-MAD, relaxation, and quasi-harmonic phonons in supercells (8-atom unit cell): 2.1 min on 4 vCPUs (AMD EPYC)."]}}